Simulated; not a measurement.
{"formula": "RbBe2(BO3)F2", "space_group": "R-3c", "property": "lattice thermal conductivity", "of": {"temperature_K": 600}, "method": {"name": "the phonons' Boltzmann equation with three-phonon, four-phonon and isotope scattering, and wave-like tunnelling between branches, on forces from r²SCAN", "program": "The DFT code, phono3py 4.13 and FourPhonon 1.3, with our own scripts for the force constants", "known_error": "In our tests near 300 K, some in PBEsol, crystals that were too anharmonic for this method or had imaginary modes came out at 0.3 to 4 times the measured value."}, "notes": ["The crystal is taken as perfectly ordered, and any mixing of its elements on one kind of site, as in a solid solution, would usually lower the conductivity, and greatly if their masses differ widely.", "Wavevectors q are in the reciprocal axes of the conventional cell.", "The remaining notes are on the crystal's structure and ground state.", "The gap in r²SCAN is typically 20 to 30% too narrow, by our tests."], "caution": "Some of these results are doubtful; see the notes after them.", "structure": {"cell": {"a": 4.442, "c": 39.535}, "sites": [["Rb", "6b", 0, 0, 0], ["Be", "12c", 0, 0, 0.0976], ["B", "6a", 0, 0, 0.25], ["O", "18e", 0.3087, 0, 0.25], ["F", "12c", 0, 0, 0.1362]], "relaxed_in": "r²SCAN", "starting_structure": "a calculated one from the Open Quantum Materials Database"}, "values": {"conductivity_W_per_m_K": null}, "ground_state": {"method": "r²SCAN", "program": "dft", "energy_above_hull_meV_per_atom": 0, "magnetic_order": "none"}, "notes_on_the_results": {"notes": ["The conductivity isn't settled, since at 600 K the calculated widths of its phonons are on average 8.7% of their frequencies, and we trust this perturbation theory only up to 8%. Without four-phonon scattering, whose calculated rates are unsure once they are so high, the mean width would be 5.1%. The fitted force constants give no imaginary phonon.", "The solution itself came to 2.16 W/(m K), as a mean over directions. That and the figures below may be far off, and count as no values. In our tests, crystals that were too anharmonic mostly came out at 0.4 to 0.9 times their measured conductivities, but CuI at 4 times. The force constants were fitted to the forces in 78 randomly displaced supercells, with Born charges found by perturbation theory with r²SCAN.", "By direction, the solution came to 2.84 W/(m K) in the plane of a and b, and 0.80 along c.", "The heat capacity is 2.80 MJ/(m³ K). In displacements as large as classical thermal motion's, the cubic forces are 20% of the harmonic ones. The strongest bonds set that figure, which says little of a loosely held atom. Over all the modes, most of which carry little heat, the phonons' widths are on average 8.7% of their frequencies, and would be 5.1% without four-phonon scattering. Four-phonon collisions make 28% of the scattering of those that carry the heat.", "Half of the heat is carried by phonons below 345 cm⁻¹, and nine tenths below 612, in a spectrum that reaches 1412 and whose widest gap runs from 1065 to 1305. Half is carried by free paths of over 1.9 nm, in modes that hold 6.4% of the heat capacity. Half is carried by phonons that are faster than 3.8 km/s, and half by those that live longer than 0.49 ps. These medians follow whichever modes still carry the heat, so more scattering can raise them. Those figures are of the mean over directions. In the worst one, half of the heat is carried by modes that hold 0.24% of the heat capacity, and the carriers' velocities have a median component that way of 1.6 km/s, and their lifetimes a median of 2.2 ps. In the best, those are 3.9%, 3.1 km/s and 0.48 ps.", "By frequency, in steps of 100 cm⁻¹ from zero, the shares of the heat are 22, 15, 7, 11, 11, 22, 6 and 1%, with 5% above 800. By branch, counted from the lowest at each wavevector, the first 6 carry 5, 4, 5, 2, 2 and 2%, and the other 48 together 80%.", "These are the 8 modes with the largest shares of the heat on this mesh of 363 wavevectors, each with its number of equivalent wavevectors, its frequency, speed and lifetime, and their joint share: branch 3 at q = (0, 0, 1), a wave that triples the cell, ×2, 30 cm⁻¹, 3.4 km/s, 16 ps, 2.5%; branch 1 at q = (1/11, 0, 0), ×6, 22 cm⁻¹, 2.8 km/s, 6.9 ps, 1.7%; branch 15 at q = (1/11, 1/11, 1), ×12, 168 cm⁻¹, 8.3 km/s, 0.32 ps, 0.9%; branch 16 at q = (1/11, 1/11, 1), ×12, 170 cm⁻¹, 8.2 km/s, 0.30 ps, 0.8%; branch 12 at q = (0, 1/11, 1), ×6, 115 cm⁻¹, 9.3 km/s, 0.43 ps, 0.8%; branch 2 at q = (1/11, 0, 0), ×6, 34 cm⁻¹, 2.6 km/s, 3.6 ps, 0.8%; branch 2 at q = (0, 1/11, 1), ×6, 38 cm⁻¹, 2.6 km/s, 3.5 ps, 0.7%; branch 9 at q = (1/11, 1/11, 1), ×12, 116 cm⁻¹, 5.5 km/s, 0.53 ps, 0.7%. The modes nearest Γ also stand for the longer waves that the mesh misses, so their shares, and those of the lowest frequencies, depend on the mesh. The four-phonon rates are sampled at random, so the lifetime and share of a mode that is scattered mostly that way can be far off.", "It would be 37% higher without four-phonon scattering, 1% higher with one isotope of each element, and 1% lower by relaxation times, which treat every collision as resisting the flow. Tunnelling between modes gives 25% of it, or 0.55 W/(m K), which is left out of the shares of the heat above. Our own correction for the longest sound waves, which phono3py's mesh samples poorly, gives 3% of the conductivity. In grains of 100 nm, whose walls scatter every phonon, it is 2.10 W/(m K), or 97% as much. That includes 0.55 W/(m K) of tunnelling, which was calculated again with the walls' scattering added to the modes' widths. Of the heat in those grains, tunnelling aside, half is carried below 358 cm⁻¹ and nine tenths below 613, and the lowest three branches carry 12%. With tunnelling, the conductivity within such a grain is 2.79 W/(m K) along a, 2.79 along b and 0.73 along c. Tunnelling isn't calculated again for the mean values without four-phonon scattering and with one isotope of each element, but is held at 0.55 W/(m K).", "By the fitted force constants, the lowest optical mode at Γ is 56 cm⁻¹, moving the atoms mostly perpendicular to c, with 71% of its kinetic energy on Rb, 13% on O and 13% on F; and the lowest mode of the waves that double the cell, at q = (0, 0, 3/2), is 33 cm⁻¹, moving the atoms mostly perpendicular to c, with 41% of its kinetic energy on Rb, 28% on O and 16% on F. Under 40 cm⁻¹ the fit can be off by tens of cm⁻¹, and can hide a weak instability. A mode can be low because its atoms are heavy, so these shares needn't show which atom is held most loosely.", "At 600 K its phonons are strongly damped. Heat then also shifts their frequencies, which is left out, and can change the value by a third or more.", "A separate calculation of its harmonic spectrum, by frozen waves, found no imaginary mode at its own wavevectors."]}, "run_times": {"this_property": ["Drawing of randomly displaced supercells: 2 s on 4 vCPUs (Intel Xeon).", "r²SCAN single point, 46 runs: from 4 s (90 atoms, 3 k-points) to 20 s (54 atoms, 16 k-points) on 16 vCPUs, summing to 7.9 min.", "r²SCAN single point, 36 runs: from 13 s (54 atoms, 3 k-points) to 28 s (90 atoms, 2 k-points) on 4 vCPUs (Intel Xeon), summing to 12 min.", "r²SCAN DFPT permittivity and Born charges with their ground state (18 atoms, 49 k-points, further k-points of its own for the field's response): 12 s on 16 vCPUs (Intel Xeon).", "phono3py and FourPhonon, phonon Boltzmann transport with three-phonon scattering and randomly sampled four-phonon processes, after a fit of force constants to given forces (18 atoms, 363 three-phonon q-points): 3.3 min on 16 vCPUs (AMD EPYC).", "Together these used 3.9 vCPU-hours."]}}